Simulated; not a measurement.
{"material": "amorphous Sb₃₉As₁₈Te₄₃", "family": "selector and phase-change alloys", "design": {"base": "Te", "second": "As", "second_percent": 18, "third": "Sb", "third_percent": 39, "fourth": null, "fourth_percent": 0}, "nominal_atomic_percent": {"As": 18.0, "Sb": 39.0, "Te": 43.0}, "method": "One cell of this glass, which learned potentials quenched from the melt and DFT then relaxed. One cell's values scatter about the glass's. The melts were cooled under a load, which was chosen to bring six trial glasses near their measured densities. So fast a quench leaves more disorder than a real glass has, and the composition may really crystallise or unmix. The cells were relaxed in r²SCAN+rVV10 at one k-point, without spin, first by VASP and then more tightly by our DFT code, which moved this cell's atoms by up to 0.90 Å. The density, the neighbours, the spectrum and HSE06's levels are our DFT code's, of the cells as it left them. The moduli, the formation energy and any dielectric constant are VASP's, of the cells as VASP had left them. A cell counts as relaxed if no force is over 0.15 eV/Å. A learned potential proposes how the ions follow a strain or a field, and directions in which it slides are pinned. That can leave one cell's modulus a fifth too high. The moduli are Voigt's averages, an upper bound. Neighbours are counted within 0.4 Å of the sum of their covalent radii but not across four-membered rings, and their means are over the atoms. The mean bond length averages each kind of bond's median. The formation energy is from the elements' crystals and molecules, whose runs had their own cutoff and k-meshes, with no correction. The electrons' responses are plain r²SCAN's. The spectrum is our DFT code's, of independent electrons on a 2×2×2 mesh, with the empty bands raised by HSE06's shift. Tauc's line is fitted where α is 100,000 to 400,000 per cm. The index is at 1550 nm, from that spectrum alone. The index leaves out the defects' absorption, below the Tauc gap or under 0.25 eV in r²SCAN. From that cut up to the foot of the range of Tauc's fit, or to 0.2 eV above the cut if that is higher, ε₂ is capped by a curve of Tauc's form, (1 − cut/E)², which is scaled to meet the spectrum there, so that ε₂ falls to zero with no step. That shape is a choice. The cut, and the share of ε₂ that the cap keeps, are the whole glass's. A nearly gapless cell's index can be a fifth from the others'. In plain r²SCAN this cell's gap is 0.57 eV at Γ, but 0.42 eV on the spectrum's mesh, so a gap at Γ overstates its band gap.", "check_against_measurements": {"summary": "Against measurements on chalcogenide films and glasses, this method's mean error, and its root-mean-square error in a change, were: density 3% low and 4% (32 cases, and 1 with no value); Young's modulus 14% low and 20% (32 cases); index 7% high and 11% (18 cases); dielectric constant κ 4% high and 24% (8 cases, and 2 with no value); Tauc gap 22% low and 29% (27 cases). Over amorphous materials of all sorts, they were 1% high and 2% for 50 bond lengths, and 1% high and 13% for 53 coordination numbers. Between like materials the Tauc gap did no better than predicting no change. There were too few cases to judge dielectric constant κ. No formation energy or thermal conductivity was compared. The check didn't have the cap on the spectrum, or our DFT code's relaxation, spectra and levels, so the errors with those are untested.", "properties": {"density": {"bar": "met", "least_change_taken_as_resolved": "10%"}, "Young's modulus": {"bar": "missed, with an error in a change of 20%, against a bar of 13% and 44% for predicting no change", "least_change_taken_as_resolved": "22%"}, "refractive index": {"bar": "missed, with an error in a change of 11%, against a bar of 3.5% and 22% for predicting no change", "least_change_taken_as_resolved": "13%"}, "mean bond length": {"bar": "missed, with an error in a change of 2.7% among films, against a bar of 2% and 22% for predicting no change", "least_change_taken_as_resolved": "4%"}, "mean coordination number": {"bar": "missed, with an error in a change of 13% (15% among films), against a bar of 10% and 69% for predicting no change", "least_change_taken_as_resolved": "17%"}}, "failed": {"Tauc gap, between like materials": "an error in a change of 29%, against a bar of 9% and 24% for predicting no change"}}, "atoms_in_the_cell": {"As": 18, "Sb": 40, "Te": 44}, "density_g_per_cm3": 5.75, "youngs_modulus_gpa": null, "mean_coordination": 2.765, "mean_bond_length_angstrom": 2.803, "formation_energy_ev_per_atom": 0.054, "refractive_index": 4.878, "tauc_gap_ev": 0.695, "bulk_modulus_gpa": null, "shear_modulus_gpa": null, "hse06_gap_between_levels_at_gamma_ev": 0.793, "failures": ["It gave no response to a field. As VASP had left it, its gap in r²SCAN is under 0.25 eV, which is too narrow for a finite field."], "structure_from_the_learned_potential": {"cubic_cell_side_angstrom": 14.833, "positions_angstrom": {"As": [[11.491, 2.411, 9.783], [5.526, 6.021, 13.862], [14.602, 8.02, 2.98], [7.569, 7.96, 1.734], [9.626, 9.303, 1.674], [1.46, 0.876, 4.306], [12.852, 14.057, 3.422], [2.812, 1.272, 7.438], [10.081, 2.012, 7.851], [11.462, 12.736, 1.895], [8.915, 14.061, 9.206], [11.937, 14.031, 14.728], [10.465, 12.745, 13.247], [1.743, 9.294, 2.239], [1.68, 14.683, 10.693], [2.768, 5.877, 11.864], [11.46, 3.341, 6.349], [0.261, 8.678, 5.274]], "Sb": [[13.734, 1.014, 9.231], [7.583, 7.5, 13.151], [10.335, 0.458, 11.166], [13.545, 4.095, 1.213], [5.0, 9.512, 0.53], [0.5, 14.104, 2.337], [8.973, 8.35, 8.03], [2.348, 0.053, 13.276], [6.764, 2.013, 2.875], [6.939, 8.707, 4.269], [1.251, 13.396, 7.0], [6.59, 9.93, 7.352], [3.061, 9.397, 4.593], [14.207, 2.411, 5.019], [14.42, 10.016, 14.255], [9.243, 10.458, 14.092], [14.097, 8.284, 10.488], [2.536, 2.653, 2.613], [9.03, 10.865, 4.356], [10.079, 2.742, 4.178], [8.568, 5.491, 2.205], [13.522, 5.807, 12.017], [8.341, 12.043, 10.934], [9.02, 13.719, 2.644], [12.414, 1.787, 2.813], [13.54, 10.858, 5.583], [9.668, 4.924, 10.607], [2.206, 4.626, 14.196], [5.035, 4.382, 11.732], [10.96, 12.654, 8.156], [10.963, 5.945, 6.222], [1.167, 6.852, 8.92], [3.518, 12.628, 10.198], [5.312, 0.974, 6.526], [11.567, 7.673, 0.836], [3.452, 1.686, 10.013], [8.219, 14.181, 13.653], [8.067, 3.571, 8.666], [3.277, 7.309, 1.36], [2.19, 3.762, 6.714]], "Te": [[7.831, 2.255, 11.24], [6.092, 10.596, 10.067], [7.866, 12.284, 6.53], [7.414, 6.713, 10.426], [2.604, 9.165, 8.157], [11.521, 6.462, 9.082], [4.652, 13.922, 4.513], [1.14, 12.043, 4.449], [13.724, 1.314, 12.508], [5.275, 10.766, 3.23], [11.96, 9.116, 13.078], [14.736, 3.843, 8.39], [12.965, 10.013, 2.482], [4.723, 8.252, 12.577], [14.713, 6.485, 14.508], [7.164, 12.064, 0.416], [4.791, 7.317, 7.526], [4.255, 2.253, 13.636], [1.206, 9.722, 11.914], [14.216, 12.85, 13.96], [5.26, 3.289, 4.937], [8.143, 5.962, 6.189], [14.344, 6.599, 6.586], [4.855, 0.198, 1.87], [10.764, 9.224, 5.863], [4.222, 6.818, 3.98], [9.332, 1.105, 0.787], [6.038, 4.267, 1.331], [0.954, 3.898, 11.658], [10.364, 10.346, 9.827], [4.278, 4.736, 8.401], [11.927, 3.099, 13.551], [5.556, 14.62, 10.299], [4.444, 12.915, 13.12], [9.443, 0.135, 5.166], [14.801, 11.053, 8.252], [0.736, 4.769, 3.331], [2.91, 11.461, 0.188], [12.643, 13.363, 10.35], [0.608, 1.882, 0.58], [9.749, 5.624, 14.443], [13.147, 0.089, 6.587], [11.642, 5.692, 3.211], [3.939, 12.481, 7.227]]}}, "structure_relaxed_by_dft": {"cubic_cell_side_angstrom": 15.062, "positions_angstrom": {"As": [[11.634, 2.403, 10.042], [5.857, 6.416, 13.866], [15.052, 8.103, 3.06], [7.855, 8.174, 1.891], [9.921, 9.527, 1.816], [1.382, 0.794, 4.346], [13.053, 14.301, 3.616], [2.674, 1.324, 7.949], [10.336, 1.847, 8.045], [11.719, 12.853, 2.14], [9.019, 14.26, 9.442], [12.107, 14.034, 0.028], [10.528, 12.87, 13.608], [1.949, 9.401, 2.291], [1.641, 0.192, 11.514], [3.014, 5.99, 12.072], [11.692, 3.27, 6.561], [0.444, 8.831, 5.372]], "Sb": [[13.946, 1.089, 9.411], [7.608, 7.958, 12.579], [10.493, 0.373, 11.379], [13.715, 4.273, 1.195], [5.216, 9.69, 0.47], [0.403, 14.227, 2.436], [9.013, 8.405, 8.14], [2.672, 0.219, 13.966], [6.865, 2.013, 2.835], [7.251, 8.949, 4.378], [1.467, 13.567, 6.79], [6.639, 10.023, 7.47], [3.423, 9.238, 4.563], [14.512, 2.515, 5.006], [14.616, 10.18, 14.464], [9.251, 10.653, 14.509], [14.195, 8.383, 10.685], [2.702, 2.4, 2.674], [9.385, 10.975, 4.586], [10.376, 2.72, 4.304], [8.765, 5.673, 2.252], [13.879, 5.803, 12.11], [8.346, 12.262, 11.147], [9.242, 13.811, 2.828], [12.687, 1.792, 2.872], [13.859, 10.967, 5.486], [9.562, 4.869, 10.626], [2.339, 4.659, 14.309], [5.284, 4.569, 11.954], [11.019, 12.809, 8.357], [11.164, 5.87, 6.446], [1.08, 7.116, 9.007], [2.995, 13.012, 10.73], [5.07, 1.199, 6.745], [11.785, 7.85, 0.815], [3.572, 1.73, 10.474], [8.393, 14.46, 14.039], [8.188, 3.299, 8.682], [3.41, 7.511, 1.134], [1.946, 3.723, 7.019]], "Te": [[7.865, 2.119, 11.264], [6.076, 11.028, 10.066], [8.039, 12.354, 6.678], [7.243, 6.598, 10.132], [2.363, 9.494, 8.263], [11.568, 6.414, 9.233], [4.671, 14.09, 4.96], [1.218, 12.129, 4.279], [13.611, 1.786, 13.048], [5.413, 10.902, 3.239], [12.097, 9.341, 13.387], [14.711, 4.026, 8.661], [13.351, 10.052, 2.533], [4.85, 8.596, 12.603], [14.965, 6.527, 14.62], [7.228, 12.408, 0.51], [4.535, 7.457, 7.373], [4.558, 2.454, 13.966], [1.141, 9.762, 12.083], [14.357, 12.993, 14.174], [4.653, 3.183, 4.726], [8.349, 6.124, 6.268], [14.599, 6.762, 6.639], [5.141, 0.178, 1.757], [11.057, 9.406, 6.246], [4.555, 6.819, 3.599], [9.409, 1.05, 1.106], [6.419, 4.3, 1.192], [1.171, 4.095, 11.676], [10.334, 10.572, 10.015], [4.154, 4.927, 8.412], [11.651, 3.615, 14.072], [5.326, 14.577, 10.176], [4.567, 12.823, 13.099], [9.671, 0.123, 5.252], [0.037, 11.492, 8.235], [0.946, 4.611, 3.156], [3.069, 11.529, 0.068], [12.78, 13.627, 10.5], [0.441, 1.724, 0.093], [9.803, 6.02, 14.692], [13.569, 0.167, 6.752], [12.092, 5.608, 3.134], [4.02, 12.313, 7.031]]}}, "structure_as_vasp_had_left_it": {"cubic_cell_side_angstrom": 15.056, "positions_angstrom": {"As": [[11.539, 2.518, 9.999], [5.604, 6.307, 13.834], [14.972, 8.119, 3.17], [7.827, 8.135, 1.866], [9.913, 9.45, 1.833], [1.393, 0.82, 4.392], [13.023, 14.216, 3.673], [2.913, 1.319, 7.522], [10.32, 1.965, 7.959], [11.676, 12.827, 2.189], [9.043, 14.314, 9.268], [12.126, 13.993, 0.061], [10.677, 12.75, 13.569], [1.88, 9.395, 2.358], [1.723, 14.893, 10.689], [2.797, 5.876, 12.044], [11.687, 3.41, 6.496], [0.432, 8.869, 5.463]], "Sb": [[13.873, 1.132, 9.617], [7.471, 7.873, 12.742], [10.221, 0.609, 11.318], [13.716, 4.084, 1.279], [5.124, 9.705, 0.51], [0.419, 14.168, 2.522], [9.0, 8.485, 8.19], [2.323, 14.995, 13.298], [6.904, 2.225, 2.899], [7.23, 8.828, 4.393], [1.415, 13.791, 6.795], [6.604, 10.088, 7.443], [3.392, 9.129, 4.598], [14.419, 2.383, 5.282], [14.666, 10.071, 14.602], [9.357, 10.561, 14.483], [14.217, 8.401, 10.794], [2.424, 2.627, 2.655], [9.322, 10.933, 4.551], [10.334, 2.882, 4.256], [8.696, 5.602, 2.164], [13.795, 5.831, 12.259], [8.395, 12.375, 11.061], [9.187, 13.841, 2.801], [12.692, 1.759, 3.032], [13.885, 11.042, 5.584], [9.616, 4.935, 10.6], [2.325, 4.358, 14.309], [5.132, 4.626, 11.745], [11.163, 12.861, 8.442], [11.281, 6.068, 6.394], [1.171, 7.203, 9.124], [3.5, 12.784, 10.195], [5.374, 1.011, 6.463], [11.807, 7.754, 0.922], [3.552, 1.654, 10.109], [8.512, 14.324, 13.923], [8.191, 3.493, 8.558], [3.284, 7.504, 1.117], [2.182, 3.833, 6.903]], "Te": [[7.772, 2.263, 11.166], [6.184, 10.901, 10.168], [8.004, 12.396, 6.613], [7.222, 6.646, 10.204], [2.306, 9.65, 8.293], [11.624, 6.522, 9.304], [4.776, 14.195, 4.385], [1.28, 12.113, 4.386], [13.648, 1.356, 12.967], [5.391, 10.807, 3.272], [12.158, 9.212, 13.463], [14.98, 4.008, 8.639], [13.281, 10.067, 2.608], [4.697, 8.538, 12.621], [14.965, 6.394, 14.752], [7.304, 12.326, 0.456], [4.517, 7.497, 7.353], [4.216, 2.153, 13.616], [1.157, 9.813, 12.17], [14.416, 12.902, 14.34], [5.207, 3.362, 4.927], [8.43, 6.201, 6.271], [14.675, 6.763, 6.766], [4.992, 0.417, 1.884], [11.031, 9.448, 6.29], [4.467, 6.729, 3.551], [9.511, 0.975, 0.967], [6.299, 4.302, 1.079], [0.988, 3.915, 11.744], [10.408, 10.609, 10.074], [4.333, 4.948, 8.402], [11.833, 3.196, 13.962], [5.579, 14.726, 10.443], [4.42, 13.043, 13.267], [9.499, 0.255, 5.191], [0.019, 11.524, 8.312], [0.652, 4.742, 3.356], [2.993, 11.598, 0.249], [12.782, 13.692, 10.672], [0.553, 1.848, 0.51], [9.939, 5.878, 14.69], [13.458, 0.116, 6.915], [11.886, 5.646, 3.336], [4.009, 12.726, 7.259]]}}, "notes_on_the_results": {"why_null": "Values of youngs_modulus_gpa, bulk_modulus_gpa and shear_modulus_gpa that aren't known to be sound are left out."}, "run_times": ["melt and quench on a learned NEP in LAMMPS, and an anneal on PET-MAD-S 1.6, 6 runs (98 to 102 atoms): 850 to 1,379 s each on 4 vCPUs (AMD EPYC).", "r²SCAN+rVV10 relaxation in our DFT code, 5 runs (98 to 102 atoms): 75 to 188 s each on 8 vCPUs (AMD EPYC).", "r²SCAN optical spectrum and HSE06 levels in our DFT code, 5 runs (98 to 102 atoms): 118 to 190 s each on 16 vCPUs (AMD EPYC, Intel Xeon)."]}